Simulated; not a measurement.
{"formula": "Rb2MoF7", "space_group": "Pmn2_1", "property": "Bader charges", "method": {"name": "r²SCAN+U (U = 2.7 eV on Mo), with Bader's analysis of the density", "program": "our DFT code", "known_error": "In our tests on over 100 crystals, our DFT code's and VASP's mean charges of an element differed by 0.01 e in the median, and by about 0.3 e at most, in perchlorates, where our DFT code's match a calculation with all the electrons."}, "notes": ["A Bader charge is not an oxidation state: in a salt it's usually smaller, and in an alloy it also counts how the atoms share the space.", "Our own script averages the atoms' charges, and gives any maximum of the density on a bond between two like atoms of a non-metal or metalloid to those atoms.", "The remaining notes are on the crystal's structure and ground state.", "The gap in r²SCAN+U may be too narrow, but a U on Mo or W can also open a gap in a crystal that is really a metal.", "r²SCAN+U can choose the wrong magnetic order, or give one to a crystal that really has none.", "A U can give moments to a compound with one d electron that really has none, as it does the metal SrVO₃, and VO₂, whose ions really pair.", "With a U, an order of the d orbitals can distort a crystal far more than it really does."], "caution": "The crystal's structure or ground state is in some doubt; see the notes after the results.", "values": {"mean_charges_e": {"Rb": 0.93, "Mo": 2.97, "F": -0.69}, "mean_basin_volumes_Å3": {"Rb": 25.7, "Mo": 9.0, "F": 15.5}}, "structure": {"cell": {"a": 5.988, "b": 10.333, "c": 5.872}, "sites": [["Rb", "2a", 0, 0.0067, 0], ["Rb", "2a", 0, 0.3565, 0.496], ["Mo", "2a", 0, 0.7594, 0.494], ["F", "2a", 0, 0.9502, 0.5013], ["F", "4b", 0.1931, 0.6093, 0.4904], ["F", "4b", 0.2088, 0.8006, 0.7386], ["F", "4b", 0.218, 0.8019, 0.2597]], "relaxed_in": "r²SCAN+U (U = 2.7 eV on Mo)", "starting_structure": "a guess, made by putting other elements into another crystal's structure, and relaxing or resizing it with learned potentials"}, "ground_state": {"method": "r²SCAN+U", "program": "our DFT code", "energy_above_hull_meV_per_atom": 0, "magnetic_order": "ferromagnetic", "kind_of_order_is_decided_in_this_method": false}, "notes_on_the_results": {"notes": ["The basins leave out 7% of the cell, where the density is under 0.001 electrons per bohr³.", "The remaining notes are on the crystal's structure and ground state.", "The crystal's structure is within 0.1 Å of space group Pmmn.", "The crystal's relaxation began in space group Pmmn with 20 atoms in the primitive cell, and didn't keep that symmetry.", "The magnetic order is undecided, since the lowest states are too close to rank with confidence."]}, "run_times": {"this_property": ["Our DFT code, r²SCAN+U single point with Bader charges (20 atoms, 120 k-points, spin-polarised): 71 s on 16 vCPUs (Intel Xeon)."]}}